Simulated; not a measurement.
{"material": "Lu2Ni2Al", "space_group": "Immm (71)", "method": "Plane-wave PAW DFT in our DFT code, on a perfect, fully ordered crystal, which may really be disordered, or stable only at another pressure or temperature. The main method, r²SCAN, relaxed it at 0 K within its space group, and searched its primitive cell for a lower electronic or magnetic state. Its Fermi surface is in r²SCAN, PBEsol, LAK (the meta-GGA of Lebeda, Aschebrock and Kümmel), HSE06 and r²SCAN with spin–orbit coupling, all from that structure and any moments, with no further search. Spin–orbit coupling is left out unless it's named. The interpolated bands were cut into sheets at a row of energies, for a thermal mean at 295 K, and Chambers's formula was summed over the electrons' semiclassical orbits on them, without magnetic breakdown. Except in any section on phonons, the scattering isn't calculated. Every state is assumed to have either the same mean free path λ or the same relaxation time, whose size then cancels from the weak-field Hall coefficient. In r²SCAN with spin–orbit coupling the sheets are the program's coarser ones, since the run with the usual ones failed. The Hall tensors for assumed scattering in r²SCAN with spin–orbit coupling, at 295 K, and any bands' parts of them, come instead from further runs, in which our own code summed the weak-field limit of Chambers's formula over the sheets' triangles, with no orbits. Those sheets were cut at the usual accuracy, though in r²SCAN with spin–orbit coupling without the program's optional refinement.", "definitions": "The Hall tensor R is that of E = (R B) × J, and is negative for electrons. Its mean is a third of its trace. The Hall density is 1/|eR|, from that mean, and counts the carriers only for a single round pocket. ρλ is the resistivity times an equal path, and its mean is that of the mean conductivity. The Hall mobility is the size of the mean R over the mean resistivity, so in an anisotropic metal it mixes directions. It's left out where the anisotropy is extreme, or puts it above the mobility for every choice of axes. The ballistic conductance is per area of the named plane. x lies along a, y in the plane of a and b, and z at right angles to both.", "tests": "Our tests, as shares of a Hall tensor's largest component (or of 0.5e-10 m³/C, if that is more), for assumed scattering: in the main method, finer meshes and sheets moved about 4,000 metals' tensors at 0 K by a median 0.3%, about one in 100 by over 10%, and the worst by 56%. Our own sum over the triangles stands in for the orbits where the usual sheets failed, where ρλ differs over tenfold between directions, or where the tensors at 0 and 295 K lie very far apart. In PBEsol, VASP with BoltzTraP2 repeated 131 cells of up to 8 atoms within a median 2.5% for equal paths and 5% for equal times, though a tenth were over about 20% off, and the worst 73%. The finer settings moved the mean transverse magnetoresistance at 100 T nm by a median 0.3% of itself and up to 20%, where it's over 0.001%. HSE06's k-mesh is twice as coarse as the others', and neither it nor the phonons' meshes were tested.", "lab_check": "Our Hall coefficients missed their lab check, which was fixed beforehand for equal paths. In 15 nonmagnetic compounds at room temperature, two of them silicides and none an aluminide, the main method's differed from the measured ones by a median 59%, with one sign wrong, and 5 of 14 elements' signs were wrong too. For equal times the compounds' differed by 57%, with no sign wrong. With the phonons' own scattering they differed by 39%, with no sign wrong, in the 14 that gave a value. Most of the measurements are of films or were read off figures, and three doubtful ones were left out. Other studies of three of our worst misses, which we looked for only afterwards, differ from those used by up to tenfold and lie nearer to ours, so these figures may overstate our errors up to twofold.", "doubts": ["Some of these results are doubtful; see the notes after them."], "with_the_phonons'_scattering": "Its phonons weren't calculated, so its stability is unchecked too.", "Hall_coefficient_at_295_K_for_assumed_scattering_1e-10_m3_C": {"r²SCAN": {"equal_mean_free_paths": {"field along a": -3.81, "field along b": 2.65, "field along c": 1.88, "mean": 0.24}, "equal_relaxation_times": {"field along a": -3.15, "field along b": 2.63, "field along c": 2.28, "mean": 0.587}}, "PBEsol": {"equal_mean_free_paths": {"field along a": -2.25, "field along b": 2.87, "field along c": 1.9, "mean": 0.841}, "equal_relaxation_times": {"field along a": -1.55, "field along b": 3.13, "field along c": 2.33, "mean": 1.31}}, "LAK": {"equal_mean_free_paths": {"field along a": -5.1, "field along b": 2.12, "field along c": 1.52, "mean": -0.488}, "equal_relaxation_times": {"field along a": -3.85, "field along b": 2.46, "field along c": 2.07, "mean": 0.226}}, "HSE06": {"equal_mean_free_paths": {"field along a": -6.25, "field along b": 2.15, "field along c": 1.5, "mean": -0.866}, "equal_relaxation_times": {"field along a": -5.08, "field along b": 2.47, "field along c": 1.85, "mean": -0.253}}, "r²SCAN with spin–orbit coupling": {"equal_mean_free_paths": {"field along a": -4.05, "field along b": 2.67, "field along c": 1.88, "mean": 0.168}, "equal_relaxation_times": {"field along a": -3.27, "field along b": 2.72, "field along c": 2.29, "mean": 0.576}}}, "its_mean_for_equal_paths": {"sign": "The methods disagree on its sign.", "range_across_methods_1e-10_m3_C": 1.71, "as_percent_of_their_mean_size": 330.0, "equal_times_give_the_opposite_sign_in": ["LAK"]}, "from_that_mean": {"PBEsol": {"sign": "as of holes", "Hall_density_1e22_per_cm3": 7.42, "Hall_density_per_atom": 1.3, "Hall_mobility_for_each_nm_of_path_cm2_V_s": 0.634}, "HSE06": {"sign": "as of electrons", "Hall_density_1e22_per_cm3": 7.2, "Hall_density_per_atom": 1.26, "Hall_mobility_for_each_nm_of_path_cm2_V_s": 0.622}}, "by_band_in_r²SCAN_for_equal_paths": {"about": "The bands near the Fermi level, upwards in energy, but for those with next to no part. Two that a screw axis sticks together on a face of the zone count as one.", "bands": [{"percent_of_the_conductivity": 23.6, "part_of_the_mean_Hall_coefficient_1e-10_m3_C": 1.33}, {"percent_of_the_conductivity": 67.3, "part_of_the_mean_Hall_coefficient_1e-10_m3_C": 1.53}, {"percent_of_the_conductivity": 9.2, "part_of_the_mean_Hall_coefficient_1e-10_m3_C": -2.62}]}, "magnetoresistance": {"about": "The rise of the resistivity in a field, in % and to no finer than 0.001, for equal paths. It depends only on the field times the path. A mean is over fields and currents along x, y and z. These values have no lab check.", "transverse_mean": {"r²SCAN": {"100 T nm": 1.8, "1000 T nm": 43.0}, "PBEsol": {"100 T nm": 1.8, "1000 T nm": 43.0}, "LAK": {"100 T nm": 1.8, "1000 T nm": 44.0}, "HSE06": {"100 T nm": 1.8, "1000 T nm": 45.0}, "r²SCAN with spin–orbit coupling": {"100 T nm": 1.6, "1000 T nm": 41.0}}, "longitudinal_mean": {"r²SCAN": {"100 T nm": 0.94, "1000 T nm": 20.0}, "PBEsol": {"100 T nm": 0.99, "1000 T nm": 20.0}, "LAK": {"100 T nm": 0.94, "1000 T nm": 20.0}, "HSE06": {"100 T nm": 0.83, "1000 T nm": 19.0}, "r²SCAN with spin–orbit coupling": {"100 T nm": 0.79, "1000 T nm": 19.0}}, "in_r²SCAN_at_100_T_nm": {"field along x": {"current along x": 0.55, "current along y": 2.5, "current along z": 2.0}, "field along y": {"current along x": 1.4, "current along y": 1.6, "current along z": 2.2}, "field along z": {"current along x": 0.59, "current along y": 1.9, "current along z": 0.69}}}, "Fermi_surface": {"r²SCAN": {"rho_lambda_1e-16_ohm_m2": {"along a": 9.12, "along b": 27.5, "along c": 13.3, "mean": 13.6}, "mean_speed_1e5_m_s": 5.22, "ballistic_conductance_1e15_S_m2": {"(001)": 0.522, "(100)": 0.675, "(010)": 0.355, "(110)": 0.597, "(101)": 0.686, "(011)": 0.416, "(111)": 0.6}}, "PBEsol": {"rho_lambda_1e-16_ohm_m2": {"along a": 9.05, "along b": 24.7, "along c": 13.3, "mean": 13.3}, "mean_speed_1e5_m_s": 4.77, "ballistic_conductance_1e15_S_m2": {"(001)": 0.527, "(100)": 0.686, "(010)": 0.381, "(110)": 0.609, "(101)": 0.694, "(011)": 0.435, "(111)": 0.613}}, "LAK": {"rho_lambda_1e-16_ohm_m2": {"along a": 9.1, "along b": 29.5, "along c": 13.1, "mean": 13.6}, "mean_speed_1e5_m_s": 5.42, "ballistic_conductance_1e15_S_m2": {"(001)": 0.525, "(100)": 0.673, "(010)": 0.343, "(110)": 0.593, "(101)": 0.687, "(011)": 0.406, "(111)": 0.597}}, "HSE06": {"rho_lambda_1e-16_ohm_m2": {"along a": 9.23, "along b": 30.8, "along c": 13.4, "mean": 13.9}, "mean_speed_1e5_m_s": 6.63, "ballistic_conductance_1e15_S_m2": {"(001)": 0.51, "(100)": 0.658, "(010)": 0.328, "(110)": 0.579, "(101)": 0.674, "(011)": 0.392, "(111)": 0.586}}, "r²SCAN with spin–orbit coupling": {"rho_lambda_1e-16_ohm_m2": {"along a": 9.26, "along b": 28.7, "along c": 13.4, "mean": 13.8}, "mean_speed_1e5_m_s": 5.12, "ballistic_conductance_1e15_S_m2": {"(001)": 0.513, "(100)": 0.663, "(010)": 0.344, "(110)": 0.585, "(101)": 0.675, "(011)": 0.406, "(111)": 0.589}}}, "at_0_K": {"Hall_coefficient_1e-10_m3_C": {"r²SCAN": {"equal_mean_free_paths": {"field along a": -4.19, "field along b": 2.95, "field along c": 1.98, "mean": 0.248}, "equal_relaxation_times": {"field along a": -3.37, "field along b": 2.78, "field along c": 2.43, "mean": 0.614}}}, "largest_change_of_a_component_with_finer_meshes_and_sheets_in_r²SCAN": {"equal_mean_free_paths": {"1e-10_m3_C": 0.003, "percent_of_the_largest_component": 0.1}, "equal_relaxation_times": {"1e-10_m3_C": 0.003, "percent_of_the_largest_component": 0.1}}}, "copper_calculated_likewise": {"Hall_coefficient_at_295_K_1e-10_m3_C": {"with_the_phonons'_scattering": {"r²SCAN": -0.399, "PBEsol": -0.389, "RPBE": -0.477}, "equal_mean_free_paths": {"r²SCAN": -0.357, "PBEsol": -0.358, "LAK": -0.35, "HSE06": -0.375}, "equal_relaxation_times": {"r²SCAN": -0.452, "PBEsol": -0.453, "LAK": -0.444, "HSE06": -0.472}}, "transverse_magnetoresistance_at_100_T_nm_percent": {"r²SCAN": 0.027, "PBEsol": 0.027, "LAK": 0.027, "HSE06": 0.028}}, "structure_in_r²SCAN": {"conventional_cell": {"lengths_A": [4.1081, 5.2739, 8.0683], "angles_deg": [90.0, 90.0, 90.0]}, "primitive_vectors_A": [[-2.054, 2.637, 4.0341], [2.054, -2.637, 4.0341], [2.054, 2.637, -4.0341]], "fractional_sites": [["Lu", 0.2979, 0.2979, 0.0], ["Lu", 0.7021, 0.7021, 0.0], ["Ni", 0.2674, 0.0, 0.2674], ["Ni", 0.7326, 0.0, 0.7326], ["Al", 0.0, 0.5, 0.5]]}, "notes_on_the_results": {"doubts": ["In r²SCAN its bands' parts of the mean Hall coefficient for equal paths nearly cancel, so unequal scattering could change even its sign.", "In r²SCAN its ρλ differs 3-fold between directions, so a polycrystal's Hall coefficient can lie far from this mean."]}, "run_times": ["r²SCAN relaxation of the crystal, with a search for lower electronic states, in our DFT code (5 atoms): 617 s on 32 vCPUs (AMD EPYC).", "r²SCAN Fermi sheets at 295 K, with their orbits in a magnetic field, in our DFT code (5 atoms): 492 s on 16 vCPUs (AMD EPYC 9755).", "r²SCAN Fermi sheets at 0 K, with their orbits in a magnetic field, in our DFT code, 2 runs (5 atoms): 33 to 191 s each on 16 vCPUs (AMD EPYC, Intel Xeon).", "PBEsol Fermi sheets at 295 K, with their orbits in a magnetic field, in our DFT code (5 atoms): 335 s on 16 vCPUs (Intel Xeon).", "LAK Fermi sheets at 295 K, with their orbits in a magnetic field, in our DFT code (5 atoms): 274 s on 16 vCPUs (AMD EPYC 9755).", "HSE06 Fermi sheets at 295 K, with their orbits in a magnetic field, in our DFT code (5 atoms): 472 s on 16 vCPUs (AMD EPYC 9755).", "r²SCAN with spin–orbit coupling Fermi sheets at 295 K, with their orbits in a magnetic field, in our DFT code, in which at least one calculation stopped for want of memory: 145 s on 16 vCPUs (AMD EPYC).", "r²SCAN with spin–orbit coupling Fermi sheets at 295 K, with their orbits in a magnetic field, in our DFT code (5 atoms): 127 s on 16 vCPUs (Intel Xeon).", "r²SCAN with spin–orbit coupling Fermi sheets at 295 K, for the sum over their triangles, in our DFT code (5 atoms): 216 s on 16 vCPUs (Intel Xeon)."]}